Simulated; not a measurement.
{"formula": "Mg2(O2)F5", "space_group": "Cmmm", "property": "a calculation that gave no result", "of": {"calculation": "magnetocrystalline anisotropy", "settings": {"functional": "r2SCAN", "self-consistent": false}}, "method": {"name": "magnetocrystalline anisotropy, for the crystal as relaxed in r²SCAN", "program": "dft"}, "notes": ["The remaining notes are on the crystal's structure and ground state.", "r²SCAN can choose the wrong magnetic order, or give one to a crystal that really has none."], "caution": "The crystal's structure or ground state is in some doubt; see the notes after the results.", "structure": {"cell": {"a": 3.917, "b": 12.561, "c": 4.015}, "sites": [["Mg", "4i", 0, 0.1541, 0], ["O", "4j", 0, 0.4545, 0.5], ["F", "2a", 0, 0, 0], ["F", "4i", 0, 0.3164, 0], ["F", "4j", 0, 0.145, 0.5]], "relaxed_in": "r²SCAN", "starting_structure": "a calculated one from the Alexandria database"}, "ground_state": {"method": "r²SCAN", "program": "dft", "energy_above_hull_meV_per_atom": 50, "magnetic_order": "ferromagnetic", "kind_of_order_is_decided_in_this_method": false}, "notes_on_the_results": {"notes": ["The anisotropy is not settled, since second variation couldn't be solved, and self-consistent runs alone aren't made for an order of so low a symmetry. The finest k-mesh has 192 points, with a smearing of 0.05 eV.", "The remaining notes are on the crystal's structure and ground state.", "The crystal's relaxation began in space group C2/m with 9 atoms in the primitive cell, and ended within 0.03 Å of the higher symmetry of space group Cmmm.", "The magnetic order is undecided, since the lowest states are too close to rank with confidence.", "Where a spin is spread over several atoms, as here, the gap in r²SCAN was typically about half of HSE06's in our tests."]}, "run_times": {"this_calculation": ["r²SCAN single point with force-theorem magnetic anisotropy, stopped by an error (9 atoms, 192 k-points, spin-polarised): 15 s on 16 vCPUs (AMD EPYC).", "r²SCAN single point (9 atoms, 192 k-points, spin-polarised): 11 s on 4 vCPUs (AMD EPYC).", "pymatgen, Ewald sums of magnetic dipoles: 1 s on 4 vCPUs (AMD EPYC).", "Together these used 4.8 vCPU-minutes."]}}